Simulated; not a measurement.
{"formula": "Hf3Mn2Fe7", "space_group": "R-3m", "property": "magnetocrystalline anisotropy and orbital moments", "method": {"name": "r²SCAN with spin–orbit coupling, in the projected form, by second variation, summed by tetrahedra, without the spins' canting", "program": "dft", "known_error": "On 20 ferromagnetic metals in our tests, given their measured structures and orders, it had the measured easy direction for 16 and the anisotropy constant within a factor of two for 10, but another order can reverse its sign. r²SCAN has no unique form for spins that can tilt. On 60 random magnets with small cells, in the DFT code but with smearing, older PAW data and coarser k-meshes, the spin–orbit part in its multicollinear form, which we trust less, differed from the projected form's by a median of 21%, and had the other sign for 6."}, "notes": ["With so heavy an element, second variation can be a third off a self-consistent result.", "The anisotropy is for 0 K, and includes the dipolar energy. We haven't tested the orbital moments against measurements.", "The remaining notes are on the crystal's structure and ground state.", "r²SCAN puts the magnetic metals Cr, Fe and Co too low in energy beside many of their compounds, so one that has been made can seem unstable, most of all where that element is among its competing phases.", "r²SCAN can give a metal moments that are too large, or that the real one lacks, and can choose the wrong order."], "structure": {"cell": {"a": 4.93, "c": 24.204}, "sites": [["Hf", "3a", 0, 0, 0], ["Hf", "6c", 0, 0, 0.1417], ["Mn", "6c", 0, 0, 0.334], ["Fe", "3b", 0, 0, 0.5], ["Fe", "18h", 0.1636, 0.8364, 0.2481]], "relaxed_in": "r²SCAN", "starting_structure": "a calculated one from the Alexandria database"}, "values": {"anisotropy_constant_MJ_per_m3": -1.99, "anisotropy_energy_meV_per_magnetic_atom": -0.23, "easy_plane_at_right_angles_to": "c", "direction_is_clear_of_the_k_point_error": true, "orbital_moments_μB": {"spins along c": {"Hf2": -0.039, "Mn": -0.025, "Fe1": 0.052, "Fe2": 0.047}, "spins along a": {"Hf2": -0.044, "Mn": -0.003, "Fe1": 0.04, "Fe2": 0.049}}}, "ground_state": {"method": "r²SCAN", "program": "dft", "energy_above_hull_meV_per_atom": 91, "magnetic_order": "antiferromagnetic", "kind_of_order_is_decided_in_this_method": false}, "notes_on_the_results": {"notes": ["In the calculated order, spins are parallel out to 2.45 Å, and opposed in half of the Fe2–Mn pairs at 2.51 Å and in none of the Fe2–Fe2 pairs at 2.51 Å. An element's sites are numbered as they come in the structure. The real crystal's pattern can be another.", "Spin–orbit coupling is added to the collinear state by second variation. In r²SCAN the spin moments within atomic spheres are Hf2 ±0.49, Mn ±3.09, Fe1 ±2.48, Fe2 ±2.38 μB. The magnetic atoms are taken to be those of Mn, Fe1 and Fe2.", "The spins lie in the plane at right angles to c. Along c they cost 0.235 meV per magnetic atom more, so K = −1.99 MJ/m³, to within about 0.11 from the k-points and how they are summed.", "In meV per magnetic atom, the energy along a less that along c is made of −0.207 from spin–orbit coupling in second variation with smearing, +0.022 from removing the smearing and −0.049 from the dipolar fields between the atoms (without a sample's shape). Half the change in each element's spin–orbit energy is Hf −0.076, Mn −0.119, Fe −0.025. That splits what two elements cause together equally between them, and would add up to the first part if second order were exact.", "Orbital moments are means over a site's atoms, projected on orthogonalised (Löwdin) atomic orbitals, in second variation, and positive where parallel to the atom's spin.", "The dipolar part is summed over the spin density of the run without spin–orbit coupling. It leaves out each atom's field on itself, taking an atom to be all the points that lie nearest to it. With touching spheres as the atoms, it would be −0.051 meV per magnetic atom, in place of −0.049.", "In its projected form, r²SCAN sees the spin density only along the direction that is being tested, so a tilt of the spins away from that direction has no exchange field. Symmetry lets the spins cant when they lie along some of these directions. The projected form leaves out the energy of that canting, which can exceed the whole anisotropy, and reverse its sign.", "The finest k-mesh has 1,024 points. The directions' energies are summed on it by tetrahedra, which have no smearing but converge more slowly with the k-mesh. The density, the spin and orbital moments and the elements' shares have a Gaussian smearing of 0.1 eV. The PAW data and the cutoff, of 561 eV, are the defaults of the DFT code."]}, "run_times": {"this_property": ["r²SCAN single point (24 atoms, 128 k-points, spin-polarised): 2.0 min on 8 vCPUs (Intel Xeon).", "NumPy and SciPy, dipolar sum over the spin density: 19 s on 8 vCPUs (Intel Xeon).", "r²SCAN single point with force-theorem magnetic anisotropy, continued from the converged state, 2 runs (24 atoms, 128 k-points, spin-polarised): 5.9 min and 16 min (1,024-point k-mesh for the non-self-consistent bands) on 8 vCPUs (Intel Xeon).", "Together these used 3.3 vCPU-hours."]}}